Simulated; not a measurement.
{"property": "core-level binding energies and their shifts (XPS)", "surface": "TiN(111), with a full layer of O in the places of the next N, and H on one O in three", "species": "ZrCl4 (zirconium tetrachloride), adsorbed whole. Its Zr is bonded to 1 O of the surface. It accepts 3 hydrogen bonds.", "structure_from": "r²SCAN+rVV10 in our DFT code relaxed it, after a search with a learned potential. It's the lowest structure found in which the adsorbate stays whole, and its reactions, which may lead lower, weren't searched for. In that functional it lies at -1.35 eV from the clean slab and the free adsorbate.", "series": ["Core levels after adsorption of compounds of Zr on TiN(111), with a full layer of O in the places of the next N, and H on one O in three, changing the ligands", "Core levels after adsorption of the compounds MCl4 on TiN(111), with a full layer of O in the places of the next N, and H on one O in three, changing the central atom M", "Core levels after adsorption of ZrCl4 on the metals, nitrides and oxides that meet in selective deposition, changing the surface", "Core levels after adsorption of ZrCl4 on TiN(111), changing how the surface is ended"], "slab": "The slab was cut from the bulk crystal, with 7 atomic layers, of which 4 are Ti. The lowest 3 are held at the bulk's places. A held layer of O covers its back. Here its cell has 48 Ti, 36 N, 24 O, 4 H, Zr and 4 Cl in all, on 0.93 nm², which makes 1.08 of the added species per nm². The full, ordered layer is an idealised ending.", "definition": "A binding energy is the energy that takes one electron out of that atom's core shell, with the other electrons relaxed and the nuclei held, as in the main line of an X-ray photoelectron spectrum (XPS). It counts from the Fermi level. For a shift from a gas, the clean face's work function is added. A shift is this line less the other, so that a positive one is a higher binding energy. Its initial-state part is the change in the depth of the shell's Kohn–Sham level without a hole, and its final-state part is the rest, which is negative where the hole is better screened. Satellites, multiplets and vibrations are left out.", "method": "Plane-wave PAW DFT in VASP 6.6.1, in r²SCAN, RPBE and PBEsol, all on that one structure, with a cutoff of 450 eV, real-space projectors, Gaussian smearing of 0.15 eV, a shifted 3×3 mesh, and the Coulomb kernel cut off across the vacuum. The PAW files are Ti_sv, N_GW, O, H, Zr_sv and Cl_GW. Each energy is the difference of two self-consistent total energies, with and without the hole (ΔSCF). The hole is spherical and has no spin, and the rest of the core is frozen. The runs have no spin. The electron goes to the Fermi level. Our own classical correction, for a charge and its mirror image with the calculated dipole, takes out the repulsion of the hole's periodic images. Charges are Bader's, from critic2, and count the hole's own. They're only a rough guide to a shift, since a hole makes its atom's basin swell, and the border between two atoms of one element moves easily. So a species' gain of Bader electrons overstates what the hole draws from the slab, most of all where its atom is bonded to the surface. A bond here is a distance within about 0.4 Å of the sum of two covalent radii.", "scale": "The calculation gives only differences, so each functional is made to match one measured line of each element, which no shift depends on: Zr 3d5/2 at 178.8 eV from the Fermi level in zirconium (as given by the X-Ray Data Booklet); Cl 2p3/2 at 207.39 eV in HCl gas (as given by Beach, 1985); O 1s at 539.9 eV in H2O gas (as given by Ozaki et al., 2016); N 1s at 405.52 eV in NH3 gas (as given by Jana and Herbert, 2023); Ti 2p3/2 at 453.8 eV from the Fermi level in titanium (as given by the X-Ray Data Booklet).", "known_errors": "Our lab check was on faces of metals, clean and with atoms or small molecules. r²SCAN missed 19 measured shifts of the substrate's own top atoms by 0.07 eV on average, or 20% of their mean size (RPBE by 0.06 eV and PBEsol by 0.06 eV), and by 0.1 at most, and had the right sign in 15 of the 15 of 0.2 eV or more. It missed 34 binding energies by 0.20 eV on average, or 0.05% (RPBE by 0.26 eV and PBEsol by 0.27 eV), and by 0.7 at most. In a change of those from one species or surface to another it missed by 0.29 eV, or 23% of the changes' mean size. That met our own marks. It had no case like this one, with such a species on this sort of substrate, so these values' errors may be larger. A transition metal's own line in a compound is less sure: r²SCAN missed 6 measured shifts of Ti, Cr, Fe and Co between gases by 0.45 eV on average, or 18% (HSE06 by 0.30 eV). The scale of Zr and Ti is set in a metallic crystal, and carries over to other materials less well. On such scales r²SCAN's binding energies of gases were off from measurements by -0.1 to +0.1 eV for Sn, -1.2 to -0.3 eV for Ti, -1.1 to -0.3 eV for Cr, +0.3 to +0.4 eV for Fe and +0.2 to +0.9 eV for Co (at most 0.3%), and no other element was tested. A distance between such a line and another element's has that error too, and shifts between like compounds should be surer. On the molecules by which we chose the PAW files, r²SCAN's shifts differed on average from those of all-electron PySCF, whose whole core relaxes, by 0.05 eV for Zr (2%; 4 molecules; 0.05 eV in the final-state part alone), 0.09 eV for Cl (3%; 7 molecules; 0.03 eV in the final-state part alone), 0.03 eV for O (2%; 8 molecules; 0.05 eV in the final-state part alone), 0.04 eV for N (1%; 8 molecules; 0.02 eV in the final-state part alone) and 0.09 eV for Ti (3%; 3 molecules; 0.10 eV in the final-state part alone). In tests on Al, Cu or Ru, a line moved by 0.02 eV on average and 0.07 at most with the holes twice as far apart, at the same coverage (6 holes, in PBEsol); by 0.01 eV on average and 0.02 at most with a finer k-mesh (6 holes, in PBEsol); by 0.04 eV on average and 0.14 at most with a cutoff of 600 eV and exact projectors (6 holes, in r²SCAN). At the top of a tall species the holes' distance moved one by 0.11 eV. No thicker slab of a metal was tested. No shift of a surface species from a free molecule was checked against measurements, and such a one also has the error of the face's vacuum level. The lines are for this coverage, and include the field of the species in the other cells. In three PBEsol tests outside metals, a quarter of the coverage moved a line by 0.14 to 0.37 eV, or 14 to 27% of the species' change to the vacuum level. A line also depends on its structure: bonds 0.02 Å shorter moved one molecule's Hf 4f by 0.22 eV.", "substrate": {"about": "Its own lines are of a hole in a supercell of 128 atoms of the bulk crystal, at the slab's calculated lattice. The scales' crystals have lattices of their own, so even a pure metal's line can differ a little from the one that sets its scale.", "binding_energy_eV": {"Ti 2p3/2": {"r²SCAN": 454.73, "RPBE": 454.75, "PBEsol": 454.76}, "N 1s": {"r²SCAN": 397.22, "RPBE": 397.22, "PBEsol": 397.43}}, "clean_face's_work_function_eV": {"r²SCAN": 3.48, "RPBE": 3.35, "PBEsol": 3.56}, "work_function_with_the_species_in_r²SCAN_eV": 5.6}, "lines": [{"line": "Zr 3d5/2", "atom": "Zr1", "which_is": "Zr in ZrCl4, bonded to 4 Cl, and to O of the surface", "atoms_like_it_with_itself": 1, "bond_lengths_ang": {"Cl": [2.38, 2.44, 2.45, 2.45], "surface O": [2.04]}, "height_over_the_clean_face's_outermost_heavy_atom_ang": 2.2, "binding_energy_eV": {"r²SCAN": 181.64, "RPBE": 181.39, "PBEsol": 181.3}, "shifts": [{"from": "free ZrCl4's Zr bonded to 4 Cl", "eV": {"r²SCAN": -4.23, "RPBE": -4.25, "PBEsol": -4.1}, "initial-state_part_in_r²SCAN_eV": -1.68, "final-state_part_in_r²SCAN_eV": -2.55}], "in_r²SCAN": {"bader_charge_without_and_with_the_hole_e": [2.43, 2.18], "species'_gain_of_bader_electrons_with_the_hole": 0.96, "correction_for_the_hole's_images_already_included_eV": -0.01}}, {"line": "Cl 2p3/2", "atom": "Cl2", "which_is": "Cl in ZrCl4, bonded to Zr", "atoms_like_it_with_itself": 4, "bond_lengths_ang": {"Zr": [2.45]}, "hydrogen_bonds": ["accepted from O, 2.09 Å from the H"], "height_over_the_clean_face's_outermost_heavy_atom_ang": 2.6, "binding_energy_eV": {"r²SCAN": 198.54, "RPBE": 198.53, "PBEsol": 198.54}, "shifts": [{"from": "free ZrCl4's Cl bonded to Zr", "eV": {"r²SCAN": -3.98, "RPBE": -4.01, "PBEsol": -3.91}, "initial-state_part_in_r²SCAN_eV": -2.4, "final-state_part_in_r²SCAN_eV": -1.58}], "in_r²SCAN": {"bader_charge_without_and_with_the_hole_e": [-0.63, 0.03], "species'_gain_of_bader_electrons_with_the_hole": 0.5, "range_of_the_like_atoms'_initial-state_shifts_from_this_one_eV": [-0.15, 0.19], "correction_for_the_hole's_images_already_included_eV": -0.13}}, {"line": "O 1s", "atom": "O3", "which_is": "surface O bonded to 3 Ti, and to Zr of the species", "atoms_like_it_with_itself": 1, "bond_lengths_ang": {"Ti": [2.13, 2.14, 2.14], "species Zr": [2.04]}, "height_over_the_clean_face's_outermost_heavy_atom_ang": 0.1, "binding_energy_eV": {"r²SCAN": 531.35, "RPBE": 531.18, "PBEsol": 531.39}, "in_r²SCAN": {"bader_charge_without_and_with_the_hole_e": [-1.34, -0.85], "correction_for_the_hole's_images_already_included_eV": -0.03}}], "agreement_of_the_functionals": {"shifts_whose_sign_they_agree_on": 2, "shifts_whose_sign_they_disagree_on": 0, "their_mean_span": "0.13 eV, or 3% of the shifts' mean size"}, "clean_face's_top_atoms'_binding_energies_in_r²SCAN_eV": ["O bonded to H and 3 Ti, 0.0 Å deep: 532.67", "O bonded to 3 Ti, 0.1 Å deep: 530.14"], "structure": {"about": "In Å, with z along the outward normal. The atoms with lines are numbered, and the rest of the species and the slab's nearest atoms follow.", "cell_ang": [[10.347, 0.0, 0.0], [-5.174, 8.961, 0.0], [0.0, 0.0, 23.0]], "atoms": ["Zr1 0.00 0.00 0.00", "Cl2 2.40 0.01 0.47", "O3 0.00 -0.07 -2.04", "Cl 0.00 2.26 0.74", "Cl -2.40 0.01 0.47", "Cl 0.00 -2.32 0.75", "H 0.00 -3.03 -1.18", "H -2.63 1.24 -1.20", "H 2.62 1.25 -1.20", "Ti 0.82 1.42 -3.31", "Ti -1.72 -0.14 -3.31", "Ti 0.90 -1.56 -3.30", "N -0.87 1.40 -4.46", "N 1.72 -0.09 -4.46", "N -0.86 -1.59 -4.46", "O -0.01 2.89 -2.29", "O 2.60 1.41 -2.17", "O -2.60 1.40 -2.17", "O -2.58 -1.60 -2.29", "O 2.58 -1.59 -2.29", "O 0.00 -3.09 -2.17"]}, "run_times": ["the ground state of a slab in VASP, in PBEsol and then RPBE and then r²SCAN (117 atoms): 2,148 s on 16 vCPUs (Intel Xeon).", "a core hole of a slab in VASP, in PBEsol and then RPBE and then r²SCAN, 3 runs (117 atoms): 3,453 to 5,293 s each on 16 vCPUs (AMD EPYC)."]}